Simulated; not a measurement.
{"reaction": "B(CF3)3 → B(CF3)2 + CF3", "what": "Loss of CF3 from tris(trifluoromethyl)borane as a radical, in the gas", "ligands": {"CF3": "trifluoromethyl"}, "about": "Each species is calculated as one uncharged molecule in vacuum, in its lowest form found, whatever its form in a real solid, liquid or vapour. Molecules are chosen to fill series, and some have never been made.", "series": ["Loss of CF3 from M(CF3)3 as a radical, in the gas", "Loss of X from BX3 as a radical, in the gas", "Loss of CF3 from B(CF3)Z2 as a radical, in the gas"], "method": {"program": "The DFT code, in Gaussian basis sets, with all electrons and scalar relativity (X2C).", "structures": "Shapes, conformers and spins were searched with the learned potential OrbMol-v2. The lowest few of each spin were then relaxed in PBE0-D3(BJ), which also gave the harmonic vibrations. That used x2c-TZVPPall on C and H, and the energies' basis on other atoms.", "energies": "Single points on those structures, each with a search for lower electronic states, in x2c-TZVPPall (quadruple zeta from K on) with added diffuse functions, and with no counterpoise correction. Open shells are unrestricted, and so is a singlet where that lowers it. Each species has the spin that is lowest in ωB97M-V, which is the main method. ωB97M(2) is a double hybrid.", "CCSD(T)": "On restricted Hartree–Fock orbitals, in x2c-TZVPPall, plus MP2's change on going to x2c-QZVPPall with added diffuse functions. Hf to Hg instead have cc-pwCVTZ-PP and cc-pwCVQZ-PP, with core potentials. The valence is correlated, with any shells just under it, and the rest is frozen. It isn't extrapolated to a complete basis.", "thermal_terms": "An ideal gas at 1 bar, of rigid rotors with PBE0-D3(BJ)'s unscaled harmonic vibrations. The entropy of modes under about 100 cm⁻¹ is damped by Grimme's formula. Only one conformer counts, so entropies and free energies of floppy molecules are rough. All the methods share these terms, and the spin–orbit shift.", "charges_and_bond_orders": "Intrinsic charges and spin populations come from the DFT code's own form of intrinsic atomic orbitals, and bond orders are Wiberg–Mayer indices in similar orbitals.", "spin_orbit_coupling": "Only degenerate radicals' first-order lowering is counted, from their PBE0 orbitals, or for a free atom from the DFT code's built-in PBE atom."}, "check_against_measurements": "This reaction counts as unchecked, as the check had too few cases like it. On 36 measured main-group bond enthalpies (nearly all to H, halogens or alkyls, and none of them to Ga or In), ωB97M-V is off by a mean of 10 kJ/mol (3.1%), and passes the marks that were set beforehand.", "check_of_the_search": "Of 139 random reactions that were searched again, with 2.5 times the effort and other random starts, 0 of 263 species and 2 of 32 saddles came out over 4 kJ/mol lower. The largest fall in a barrier was 41 kJ/mol (13%). The reaction enthalpies moved by a mean of 0.1 kJ/mol (0.04%). That leaves out 1 whose repeat hadn't ended.", "products_less_reactants": {"enthalpy_at_298_K_kJ_per_mol": {"ωB97M-V": 431.7, "PBE0-D3(BJ)": 399.2, "r²SCAN-D4": 389.1, "ωB97M(2)": 425.1, "CCSD(T)": 420.9}, "agreement": "The 5 values agree on its sign. They span 43 kJ/mol, or 10% of ωB97M-V's.", "its_parts_kJ_per_mol": {"ωB97M-V electronic energy": 441.8, "spin–orbit shift": 0.0, "PBE0-D3(BJ) zero-point energy": -11.1, "heating to 298 K": 1.0}, "PBE0-D3(BJ)_entropy_at_298_K_J_per_mol_K": 196, "ωB97M-V_Gibbs_energy_at_1_bar_kJ_per_mol": {"298 K": 373, "500 K": 332, "700 K": 292}, "D3(BJ)_dispersion's_part_of_PBE0's_value_kJ_per_mol": 7.6}, "the_broken_bond_in_PBE0-D3(BJ)": {"ligand": "CF3", "distances_Å": {"B–C": 1.604}, "bond_order": 0.92, "relaxed_force_constant_N_per_m": 348, "ligand's_intrinsic_charge_e": -0.09, "ligand's_Bader_charge_e": -0.66, "electronic_energy_to_part_the_unrelaxed_fragments_kJ_per_mol": 426, "their_relaxation_afterwards_kJ_per_mol": {"the rest": -3, "the ligand": -13}}, "ceilings_on_the_rate": {"method": "A rough ceiling, as no path was searched: the equilibrium constant, times the rate at which the two products would rejoin if every collision of hard spheres 5 Å across did so, and at most kT/h. A barrier to rejoining, a change of spin or the need to line up makes the real rate lower, perhaps by powers of ten. It's the forward rate alone, in the high-pressure limit, so a small molecule at a reactor's pressure can be far slower, and a surface far faster. The rates aren't checked against measurements, and an error of 10 kJ/mol changes one 8-fold at 300 °C. The methods share their entropies, whose error can be tenfold too, and isn't in the spread.", "200 °C": {"log10_of_the_rate_per_s": {"ωB97M-V": -27.5, "PBE0-D3(BJ)": -23.9, "r²SCAN-D4": -22.8, "ωB97M(2)": -26.8, "CCSD(T)": -26.3}, "spread_across_methods_in_powers_of_ten": 4.7, "in_ωB97M-V": {"set_by": "the products' parting", "ΔH_kJ_per_mol": 430, "log10_of_the_prefactor_of_exp(−ΔH/RT)_per_s": 20.0}}, "300 °C": {"log10_of_the_rate_per_s": {"ωB97M-V": -19.2, "PBE0-D3(BJ)": -16.3, "r²SCAN-D4": -15.3, "ωB97M(2)": -18.6, "CCSD(T)": -18.2}, "spread_across_methods_in_powers_of_ten": 3.9, "in_ωB97M-V": {"set_by": "the products' parting", "ΔH_kJ_per_mol": 429, "log10_of_the_prefactor_of_exp(−ΔH/RT)_per_s": 19.9}}, "400 °C": {"log10_of_the_rate_per_s": {"ωB97M-V": -13.4, "PBE0-D3(BJ)": -10.9, "r²SCAN-D4": -10.1, "ωB97M(2)": -12.9, "CCSD(T)": -12.6}, "spread_across_methods_in_powers_of_ten": 3.3, "in_ωB97M-V": {"set_by": "the products' parting", "ΔH_kJ_per_mol": 428, "log10_of_the_prefactor_of_exp(−ΔH/RT)_per_s": 19.8}}}, "species": [{"species": "B(CF3)3", "name": "tris(trifluoromethyl)borane", "formula": "C3BF9", "spin": "singlet", "starts_relaxed": {"by the learned potential": 16, "by DFT, until clearly higher": 3}, "in_PBE0-D3(BJ)": {"bonds_to_the_centre": [{"ligand": "CF3", "count": 3, "distances_Å": {"B–C": 1.604}, "bond_order": 0.92, "relaxed_force_constant_N_per_m": 348, "ligand's_intrinsic_charge_e": -0.09}], "angles_degrees": {"C–B–C": [120]}, "centre's_charge_e": {"intrinsic": 0.27, "Bader": 1.97}, "dipole_moment_D": 0.01, "highest_filled_level_eV": -10.88, "orbital_gap_eV": 6.81, "zero_point_energy_kJ_per_mol": 124.0, "entropy_at_298_K_J_per_mol_K": 452, "strongest_harmonic_infrared_bands_[cm⁻¹,km/mol]": [[693, 98], [960, 309], [1159, 658], [1202, 524], [1362, 277]], "atoms_Å": "B 0.000 0.000 0.000; F -1.808 1.587 -0.595; C -1.554 0.392 -0.062; F -2.213 -0.523 -0.790; F -2.063 0.388 1.180; F -0.557 -2.175 1.049; C 0.447 -1.411 0.618; F 1.269 -1.199 1.658; F 1.117 -2.111 -0.311; F 1.019 2.180 0.106; C 1.107 1.017 -0.559; F 2.364 0.589 -0.452; F 0.870 1.257 -1.858"}}, {"species": "B(CF3)2", "name": "bis(trifluoromethyl)boron", "formula": "C2BF6", "spin": "doublet", "⟨S²⟩_in_ωB97M-V": 0.751, "starts_relaxed": {"by the learned potential": 16, "by DFT, until clearly higher": 3}, "in_PBE0-D3(BJ)": {"bonds_to_the_centre": [{"ligand": "CF3", "count": 2, "distances_Å": {"B–C": 1.592}, "bond_order": 0.94, "relaxed_force_constant_N_per_m": 340, "ligand's_intrinsic_charge_e": -0.11}], "angles_degrees": {"C–B–C": [125]}, "centre's_charge_e": {"intrinsic": 0.23, "Bader": 1.41}, "centre's_intrinsic_spin_population": 0.95, "dipole_moment_D": 0.91, "highest_filled_level_eV": -7.95, "orbital_gap_eV": 4.16, "zero_point_energy_kJ_per_mol": 80.5, "entropy_at_298_K_J_per_mol_K": 384, "strongest_harmonic_infrared_bands_[cm⁻¹,km/mol]": [[927, 85], [1126, 483], [1143, 147], [1185, 362], [1345, 169]], "atoms_Å": "B 0.000 0.000 0.000; F 0.857 2.210 0.655; C 0.182 1.554 -0.298; F -1.066 2.066 -0.351; F 0.782 1.823 -1.460; F 1.056 -0.802 1.942; C -0.189 -0.642 1.445; F -0.781 -1.839 1.440; F -0.876 0.133 2.294"}}, {"species": "CF3", "name": "trifluoromethyl radical", "formula": "CF3", "smiles": "F[C](F)F", "spin": "doublet", "⟨S²⟩_in_ωB97M-V": 0.752}], "run_times": ["search over shapes, conformers and spins, with the learned potential OrbMol-v2, 3 runs (4 to 13 atoms): 13 to 19 s each on 4 vCPUs (AMD EPYC).", "PBE0-D3(BJ) relaxations and vibrations, in the DFT code (13 atoms): 137 s on 8 vCPUs (AMD EPYC).", "single points in four functionals, with PBE0's charges and bond orders, in the DFT code (13 atoms): 80 s on 8 vCPUs (AMD EPYC).", "PBE0-D3(BJ) relaxations and vibrations, in the DFT code, 2 runs (4 to 9 atoms): 25 to 425 s each on 4 vCPUs (AMD EPYC).", "single points in four functionals, with PBE0's charges and bond orders, in the DFT code, 2 runs (4 to 9 atoms): 10 to 68 s each on 4 vCPUs (AMD EPYC).", "CCSD(T) in a triple-zeta basis, and MP2 in a quadruple-zeta one, in the DFT code, 2 runs (9 to 13 atoms): 591 to 778 s each on 16 vCPUs (AMD EPYC).", "CCSD(T) in a triple-zeta basis, and MP2 in a quadruple-zeta one, in the DFT code (4 atoms): 17 s on 4 vCPUs (AMD EPYC).", "PBE0-D3(BJ) single points of the two unrelaxed fragments, in the DFT code (9 atoms): 10 s on 4 vCPUs (AMD EPYC)."]}